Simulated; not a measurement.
{"formula": "Ca2Mg(PO4)2·2H2O", "space_group": "P-1", "property": "point defect", "of": {"defect": "H vacancy", "site": ["H", "2i", 0.0803, 0.1698, 0.6831]}, "method": {"name": "HSE06 supercell at one k-point, with the atoms held where r²SCAN left them after a search in PBEsol, and corrected for its size", "program": "VASP 6.6.1, with our DFT code for the band gap and the permittivities, and pydefect 0.10.1 for the correction"}, "notes": ["The remaining notes are on the crystal's structure and ground state.", "The gap in r²SCAN is typically 20 to 30% too narrow, by our tests."], "caution": "Some of these results are doubtful; see the notes after them.", "structure": {"cell": {"a": 5.438, "b": 5.718, "c": 6.779, "alpha": 107.44, "beta": 97.22, "gamma": 108.65}, "sites": [["Ca", "2i", 0.3479, 0.6987, 0.2391], ["Mg", "1a", 0, 0, 0], ["H", "2i", 0.0803, 0.1698, 0.6831], ["H", "2i", 0.1457, 0.1231, 0.3974], ["P", "2i", 0.3359, 0.6658, 0.7559], ["O", "2i", 0.0686, 0.9497, 0.2779], ["O", "2i", 0.1063, 0.666, 0.8719], ["O", "2i", 0.2799, 0.3769, 0.6144], ["O", "2i", 0.3655, 0.8425, 0.6244], ["O", "2i", 0.4038, 0.2543, 0.0713]], "relaxed_in": "r²SCAN", "starting_structure": "a measured one from the Crystallography Open Database"}, "values": {"host_band_gap_eV": 7.47, "stable_charges": [1, 0, -1], "transition_levels": [{"charges": "+1/0", "above_valence_band_eV": 1.17, "below_conduction_band_eV": 6.3}, {"charges": "0/-1", "above_valence_band_eV": 1.72, "below_conduction_band_eV": 5.75}]}, "ground_state": {"method": "r²SCAN", "program": "our DFT code", "energy_above_hull_meV_per_atom": 0, "magnetic_order": "none"}, "notes_on_the_results": {"notes": ["Charges from +1 to −1 were calculated, in a supercell of 95 atoms whose images lie 10.1 Å apart. There, at one mean-value k-point, away from Γ, VASP relaxed six defect structures with PBEsol, and then, with r²SCAN, the best at each charge that the defect held. A relaxation stops, often at its first step in the second functional, once it is predicted to gain under 4 meV more in the first or 8 meV in the second, and that gain is counted. One that runs out of steps may have up to 50 meV left. The size correction (after Kumagai and Oba) uses a static permittivity of 7.0 to 9.0 by axis. Of two sites it is on the one that is lowest at a charge of −1, by 0.18 eV in PBEsol. Its other charges were started only there, and on another site its levels may differ.", "VASP then ran HSE06 on three of the defect's structures and on the perfect cell, with the atoms held. Those are the states that were stable in r²SCAN or might become so, and the hybrid hasn't tested any other charge. The valence-band top is the perfect cell's highest level, moved by r²SCAN's step from its k-point to the true top, and the gap of 7.5 eV is HSE06's by our DFT code.", "As the Fermi level rises through the gap, the defect's charge goes from +1 to 0, then −1. (+1/0) lies 1.17 eV above the valence-band top and 6.30 eV below the conduction-band bottom. (0/−1) lies 1.72 eV above the valence-band top and 5.75 eV below the conduction-band bottom.", "Counting from the valence-band top, the study from r²SCAN's energies, in the same gap, has (+1/0) at 0.89 eV; (0/−1) at 1.86 eV.", "At a charge of −1, its nearest O (at first 1.00 Å away) moves about 0.05 Å inwards. At a charge of 0, with one unpaired electron and 69% of the atoms' spin on one O, its nearest O (at first 1.00 Å away) moves about 0.05 Å inwards. At a charge of +1, its nearest O (at first 1.00 Å away) moves about 0.45 Å inwards, and two O have formed a bond of 1.48 Å.", "At a charge of +1, HSE06 leaves a force of 0.9 eV/Å, net of any in the perfect cell, on an atom, so that state might gain up to some tenths of an eV by relaxing.", "In the study in r²SCAN, the last hole at a charge of +1 is bound hardly more deeply, if at all, than one that traps itself in the perfect crystal, which gains 1.02 eV with its self-interaction avoided. So it may belong or pass to the host, and that charge may not be stable. HSE06 often makes so wide a gap too narrow, by a few tenths of an eV or, in the widest, by over 2 eV, so levels may lie further from one edge or both than is given, and one just inside the true gap may be missed."], "on_the_method": {"known_error": "This sort of defect wasn't checked systematically, but donors' levels deeper than 0.1 eV were 0.3 eV from measured ones on average, and anion vacancies' 0.5 eV."}}, "run_times": {"this_property": ["Our DFT code, r²SCAN single point (19 atoms, 60 k-points): 15 s on 4 vCPUs (Intel Xeon).", "Our DFT code, HSE06 single point with band energies (19 atoms, 36 k-points, bands at 1 k-point): 45 s on 16 vCPUs (Intel Xeon).", "Our DFT code, r²SCAN single point with band energies (19 atoms, 120 k-points, bands at 4 k-points): 6 s on 16 vCPUs (Intel Xeon).", "Our DFT code, r²SCAN DFPT Γ-point phonons, permittivity and Born charges with their ground state (19 atoms, 60 k-points, further k-points of its own for the field's response): 32 s on 16 vCPUs (AMD EPYC).", "pydefect, finite-size charge corrections, 7 runs: 2 to 4 s each on 4 vCPUs, summing to 19 s.", "Its runs, timed or not, include those on the perfect crystal, and the semilocal search for the defect's structures."]}}